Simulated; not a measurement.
{"fragment": "NbCl5", "formula": "NbCl5", "covered_by": "Cl*, 12 in the cell, or 7.8 a nm²", "face": "NbSi₂(10-12)", "about": "Part of a network of reactions for the thermal atomic layer deposition of NbSi2 on itself. The slab was cut from the crystal at rev-vdW-DF2's lattice (a = 4.810, c = 6.607 Å), and is 7.6 Å thick, with its lowest 52% of atoms held and Si outermost. In rev-vdW-DF2 it had the lowest surface energy, by only 1 to 3%, of 24 endings of 6 low-index faces that aren't polar, each in its smallest cell, at chemical potentials midway between those of the film's equilibria with its two neighbouring solids. In rev-vdW-DF2's tests of this slab with Cl, CO and an adatom, a finer k-mesh than the energies' moved an energy of adsorption by up to 0.006 eV (0.5%), a wider cell (where the site was the same) by 0.01 eV (1.0%), and more held layers by 0.03 eV (2.5%), where the percentages are of those energies' mean size.", "method": "Plane-wave PAW DFT in our DFT code. rev-vdW-DF2 made the structures and vibrations, from starts that learned potentials proposed, and r²SCAN+rVV10, optB88-vdW and RPBE are single points on those structures. optB88-vdW is close kin to rev-vdW-DF2, so their agreement shows little. RPBE has no dispersion, so it binds large fragments too weakly, to the slab and to each other. A star marks what is adsorbed. Energies are electronic, with no zero-point energy unless they say so. PET-MAD ran with D3 dispersion. The slab is Nb27Si60, with its lowest 45 atoms held, in a cell of 1.53 nm² by 27.5 Å, with a dipole correction. Its k-mesh is 2×2 shifted for structures and 3×3 shifted for energies, which are extrapolated from a Gaussian smearing of 0.2 eV. Each energy had a search for lower electronic states. rev-vdW-DF2's also tested for a magnet, and the other methods have spin only where it found one. In a bond or a structure the slab's atoms are marked (s) and the layer's (l), and z is from the slab's highest atom under the layer alone. Atoms count as bonded within 1.22 times the sum of their covalent radii plus 0.1 Å, and hollows of different stacking aren't told apart. Wavenumbers are with the slab held still, so by the reduced mass the stretch of a bond to one of its atoms is too low, by up to about half where that atom is much the lighter. The layer is held still too, so the stretch of a heavy atom's bond to one of its light atoms can be several times too low. The layer's copies are spectators, and whatever the equation names is added to them. Every structure has that same count, which stay whole on the slab but are arranged anew, and its energy is taken against the layer alone, as its own search arranged it, which needn't be the lowest way. What is added can squeeze the spectators into the rest of a small cell, which can cost more than on a wide face at this coverage. Only a metal atom that is added, bare or in a complex, may bond to spectators, and not if one of its ligands is their like. Any other bond to one counts as another species, and so as another step. Whether such a layer would form, or last at a process's temperature, isn't tested here.", "the_layer_alone_in_rev-vdW-DF2": {"copies_by_their_bonds": {"Cl to 1 Nb and 1 Si": 6, "Cl to 1 Si": 5, "Cl to 1 Nb": 1}, "it_rebuilds_the_face": "It moves atoms of the slab by up to about 1.1 Å."}, "known_errors": ["Against 9 binding energies of H, O and small molecules on Ru, Rh and Ir, derived from measurements, the mean absolute error was 0.33 eV (29% of the mean size) in rev-vdW-DF2, 0.49 (43%) in r²SCAN+rVV10, 0.33 (29%) in optB88-vdW and 0.29 (25%) in RPBE. In rev-vdW-DF2, all of them were too strong. RPBE's error is mostly that of NH₃ and two alkanes, which it binds too weakly or not at all. In rev-vdW-DF2, 7 differences between them of over 0.2 eV (0.61 on average) were 25% off, and 100% had the right sign. So rev-vdW-DF2 missed our pass mark (0.2 eV and 25%, with differences under 50% off and 85% right in sign). Trends between faces are barely tested. No measured case had a halogen, a precursor or a large ligand, or was on Mo or a compound.", "In all 26 whole reactions that were checked against tabulated enthalpies (of metal halides, carbonyls and RuO₄), all four methods put the way from the gaseous precursor to the film too far uphill, by a mean 1.6 to 1.9 eV a molecule (47% to 57% of the mean size). Their spread doesn't show this error, and how it's shared among the steps is unknown.", "That check is of clean faces. Among spectators only two values were checked, water's binding among O on Ru and CO's barrier to burning among O on Rh (with 0.44 of a layer, against the measured 0.5), and the mean absolute error was 0.18 eV (20% of the mean size) in rev-vdW-DF2, 0.33 (37%) in r²SCAN+rVV10, 0.18 (21%) in optB88-vdW and 0.27 (30%) in RPBE. These are too few for a pass.", "A lower arrangement may exist. A fragment that is no step's reactant has seldom had such a start.", "Of 161 random states and tops on covered faces, a search twice as long from another seed found one lower by over 0.1 eV for 29 (18%), by 1.12 eV at most, and only a higher one for 25. It found one for 1 of the 2 that had none.", "In 14 random cases with no spin in the narrower cells, VASP's r²SCAN+rVV10 gave the saddles' heights over their two ends within 0.008 eV of this program's on average (1.0% of their mean size), and 0.04 eV at worst."], "search": "The learned potential PET-MAD relaxed 112 starts, and then 144 changes to the lowest. The starts brought the free molecule down onto the layer or into a hole in it, or took its poses from the clean face, so a lower form may lie behind a barrier. One more had DFT's state on the clean face, held while the spectators settled. Some were set aside, as it bonded to a spectator (9 starts); one of the slab's atoms left its site (2 starts); a spectator rose out of contact with the slab (1 start); two spectators came within bonding distance (1 start). Another learned potential relaxed the lowest again. DFT relaxed 6 of the proposed structures.", "reaction": "NbCl5(g) → NbCl5*", "its_energy_eV": {"covered": {"rev-vdW-DF2": -0.44, "r²SCAN+rVV10": -0.48, "optB88-vdW": -0.62, "RPBE": 0.3, "range": "0.92 eV, 200% of their mean size (0.18 eV without RPBE)", "signs": "differ, but only by RPBE's"}, "clean": {"rev-vdW-DF2": -2.58, "r²SCAN+rVV10": -2.65, "optB88-vdW": -2.44, "RPBE": -0.85}}, "rise_from_the_clean_face_eV": {"rev-vdW-DF2": 2.14, "r²SCAN+rVV10": 2.18, "optB88-vdW": 1.82, "RPBE": 1.15, "range": "1.03 eV, 57% of their mean size (0.36 eV without RPBE)", "signs": "agree"}, "in_rev-vdW-DF2": {"bonded": "it lies clear of the slab", "bonded_on_the_clean_face": "Nb to 2 Nb and 5 Si; Cl to 1 Si (×2); Cl to 1 Nb (×2)", "bonds_to_the_slab_Å": "none, and the nearest contact is 4.28 Å", "own_bonds_Å": {"Nb1–Cl2": 2.29, "Nb1–Cl3": 2.33, "Nb1–Cl4": 2.26, "Nb1–Cl5": 2.33, "Nb1–Cl6": 2.31}, "bader_charge_e": -0.01, "bader_charges_e": {"Nb1": 2.27, "Cl2": -0.45, "Cl3": -0.47, "Cl4": -0.42, "Cl5": -0.48, "Cl6": -0.46}, "work_function_eV": {"the_layer_alone": 5.55, "with_it": 5.46}, "wavenumbers_cm-1": "11 12 25 26 34 44 58 88 138 146 155 171 191 306 368 380 401 427", "to_the_nearest_spectators_Å": ["Cl6–Cl(l) 3.50", "Cl6–Cl(l) 3.55", "Cl3–Cl(l) 3.66"], "structure_Å": "Nb1 0.00 0.00 4.76; Cl2 -1.61 1.42 3.94; Cl3 1.43 1.83 4.97; Cl4 -0.16 -0.36 6.98; Cl5 -1.37 -1.80 4.19; Cl6 1.74 -1.13 3.75; Cl(l) 0.58 -3.24 1.22; Cl(l) 3.76 0.33 1.23; Cl(l) 1.10 2.74 1.45"}, "notes": ["NbCl5* is bound differently on the clean face (Nb to 2 Nb and 5 Si; Cl to 1 Si (×2); Cl to 1 Nb (×2)), so the two faces' values are of unlike states."], "doubts": ["Some of these results are doubtful; see the notes after them."], "notes_on_the_results": {"doubts": ["NbCl5*, with the layer, moves an atom of the slab by about 1.07 Å, so it doesn't simply lie on the face as that was cut.", "On PET-MAD 14 of 112 starts of NbCl5* on the clean face broke up, so it may split as it lands. Its state is only the lowest that stayed whole."]}, "run_times": ["a search for a fragment's layers with the learned potential PET-MAD (107 atoms): 3,596 s on 16 vCPUs (AMD EPYC).", "anneals by molecular dynamics, and relaxations with a learned potential, and not DFT (99 atoms): 92 s on one shared H100.", "relaxations with a learned potential, and not DFT, 2 runs (99 to 105 atoms): 1 to 2 s each on one shared H100.", "rev-vdW-DF2 relaxation of a slab in our DFT code, 10 runs (99 to 105 atoms): 76 to 837 s each on 16 vCPUs (AMD EPYC, Intel Xeon).", "rev-vdW-DF2 single point on a slab in our DFT code, with a search for lower electronic states, 5 runs (99 to 105 atoms): 33 to 578 s each on 16 vCPUs (AMD EPYC, Intel Xeon).", "a search for a fragment's poses with the learned potential PET-MAD (93 atoms): 1,149 s on 16 vCPUs (AMD EPYC).", "a search for a fragment's poses among spectators with the learned potential PET-MAD (105 atoms): 1,517 s on 16 vCPUs (Intel Xeon).", "a search for spectators' places around a held fragment with the learned potential PET-MAD (105 atoms): 322 s on 16 vCPUs (Intel Xeon).", "r²SCAN+rVV10 single point on a slab in our DFT code, with a search for lower electronic states, 3 runs (99 to 105 atoms): 234 to 432 s each on 16 vCPUs (Intel Xeon).", "optB88-vdW single point on a slab in our DFT code, with a search for lower electronic states, 3 runs (99 to 105 atoms): 53 to 157 s each on 16 vCPUs (AMD EPYC, Intel Xeon).", "RPBE single point on a slab in our DFT code, with a search for lower electronic states, 3 runs (99 to 105 atoms): 46 to 134 s each on 16 vCPUs (AMD EPYC, Intel Xeon).", "rev-vdW-DF2 force constants of an adsorbate by finite differences in our DFT code (105 atoms): 1,533 s on 16 vCPUs (Intel Xeon).", "rev-vdW-DF2 relaxation with a molecule's height held in our DFT code, with the learned potential PET-MAD choosing the steps (105 atoms): 342 s on 16 vCPUs (Intel Xeon)."]}